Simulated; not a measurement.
{"formula": "Sc2ZnAl2", "space_group": "C2/m", "property": "magnetic moments under pressure", "method": {"name": "r²SCAN, from cells of slightly less and more volume with the shape and atoms relaxed, at 0 K", "program": "dft", "known_error": "In our tests of r²SCAN on three strongly magnetic metals, the net moment's fall with pressure was within 12% of the measured one in two of them, but three times too small in YFe₂, and in 29 crystals whose d ln m/d ln V was 1 or more, another meta-GGA found no magnetic order in half, and typically differed by a factor of two in the rest."}, "caution": "Some of these results are doubtful; see the notes after them.", "structure": {"cell": {"a": 10.101, "b": 4.306, "c": 9.662, "beta": 114.6}, "sites": [["Sc", "4i", 0.0264, 0, 0.3396], ["Sc", "4i", 0.1732, 0, 0.0892], ["Zn", "4i", 0.273, 0, 0.6633], ["Al", "4i", 0.3594, 0, 0.4216], ["Al", "4i", 0.4756, 0, 0.1246]], "relaxed_in": "r²SCAN", "starting_structure": "a calculated one from the Alexandria database"}, "values": {"log_moment_slope_with_log_volume": null, "hydrostatic_bulk_modulus_GPa": 76.4}, "ground_state": {"method": "r²SCAN", "program": "dft", "energy_above_hull_meV_per_atom": 52, "magnetic_order": "antiferromagnetic", "kind_of_order_is_decided_in_this_method": false}, "notes_on_the_results": {"notes": ["With 2% less and more volume (steps of 0.02 in ln V), and the shape and atoms relaxed, in the same magnetic order, the pressure changes by +1.53 and −1.53 GPa, which is a bulk modulus of 76.4 GPa. Each 1% of volume changes a by 0.39%, b by 0.13% and c by 0.66%, and the angles too.", "The integral of the spin density's size, which is 0.10 μB per atom, changes by −10.22% when squeezed and by +4.72% when stretched. Those make no single slope, as where the spin state changes. The squeezed side alone gives a d ln m/d ln V of 5.11 and the stretched side 2.36, and neither counts as a result.", "The remaining notes are on the crystal's structure and ground state.", "The magnetic order is undecided, since the lowest states are too close to rank with confidence. Only some starts reach its moments, and DFT often gives such a metal moments that the real one lacks, so this one's may not be real."]}, "run_times": {"this_property": ["r²SCAN relaxation in a fixed cell, 9 runs (20 atoms, 288 k-points, spin-polarised): from 48 s (3 steps) to 3.8 min (5 steps) on 16 vCPUs, summing to 16 min."]}}